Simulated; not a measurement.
{"series": "dissociative adsorption, as the strain changes (reaction: AsH₃(g) → AsH₂* + H*; crystal: Ge; face: (001)-2×1; cover of the other sites: none; at the two atoms of one dimer (bare Ge and bare Ge))", "what_changes": "the strain", "about": "These values are gathered from the members' own records, and the series may have further members that aren't given here. A pair of members is compared in the methods that have both. The methods disagree on it if two put it in opposite orders, each by more than any stated margin, and it's otherwise too close to tell if one is within that margin. Signs are counted likewise. A percentage is null where the mean size is within the margin. Agreement between methods doesn't show that they're right.", "quantities": [{"quantity": "the barrier from the lowest earlier minimum on the surface to the saddle, in eV", "methods_and_checks": ["Plane-wave PAW DFT on slabs in the DFT code, with no zero-point terms. A learned potential proposed the structures, r²SCAN+rVV10 converged them, and any other method is a single point on those. This sort of step missed our check against measurements. Against 3 measured activation energies of hydrides' and HCl's sticking on Si(001) and Ge(001), with zero-point terms added and the lowest of our mechanisms for each, r²SCAN+rVV10 was off by 0.33 eV on average (98% of their mean size), and too low in each. On the same structures the error was 0.26 eV (77%) in HSE06-D3(BJ), 0.21 eV (62%) in rev-vdW-DF2, 0.19 eV (57%) in RPBE. An apparent activation energy of sticking is only a rough measure of the saddle's energy from the gas. RPBE has no dispersion term, so can put a state that dispersion binds, as it does a large adsorbed molecule, far too high. The methods' agreement is therefore also counted without it."], "members": [{"member": "strained by −3.0% in its plane", "r²SCAN+rVV10": 0.76, "HSE06-D3(BJ)": 0.88, "rev-vdW-DF2": 0.78, "RPBE": 0.76}, {"member": "strained by −1.5% in its plane", "r²SCAN+rVV10": 0.73, "HSE06-D3(BJ)": 0.84, "rev-vdW-DF2": 0.76, "RPBE": 0.75}, {"member": "none", "r²SCAN+rVV10": 0.7, "HSE06-D3(BJ)": 0.8, "rev-vdW-DF2": 0.72, "RPBE": 0.72}, {"member": "strained by +1.5% in its plane", "r²SCAN+rVV10": 0.67, "HSE06-D3(BJ)": 0.76, "rev-vdW-DF2": 0.7, "RPBE": 0.69}], "agreement": {"margin": 0.03, "all methods but RPBE": {"on_each_member's_sign": {"agree": 4, "disagree": 0}, "on_each_pair's_order": {"agree": 3, "disagree": 0, "too_close_to_tell": 3}}, "all methods": {"on_each_member's_sign": {"agree": 4, "disagree": 0}, "on_each_pair's_order": {"agree": 3, "disagree": 0, "too_close_to_tell": 3}}, "HSE06-D3(BJ) against r²SCAN+rVV10": {"on_each_member's_sign": {"agree": 4, "disagree": 0}, "on_each_pair's_order": {"agree": 3, "disagree": 0, "too_close_to_tell": 3}, "mean_difference": 0.105, "mean_absolute_difference_as_percent_of_the_mean_size": 14.7, "mean_absolute_difference_in_changes_between_members_as_percent_of_their_mean_size": 33.3}, "rev-vdW-DF2 against r²SCAN+rVV10": {"on_each_member's_sign": {"agree": 4, "disagree": 0}, "on_each_pair's_order": {"agree": 3, "disagree": 0, "too_close_to_tell": 3}, "mean_difference": 0.025, "mean_absolute_difference_as_percent_of_the_mean_size": 3.5, "mean_absolute_difference_in_changes_between_members_as_percent_of_their_mean_size": 13.3}, "RPBE against r²SCAN+rVV10": {"on_each_member's_sign": {"agree": 4, "disagree": 0}, "on_each_pair's_order": {"agree": 3, "disagree": 0, "too_close_to_tell": 3}, "mean_difference": 0.015, "mean_absolute_difference_as_percent_of_the_mean_size": 2.1, "mean_absolute_difference_in_changes_between_members_as_percent_of_their_mean_size": 20.0}}}, {"quantity": "the largest rise on the whole way from the reactants to the products, any desorption included, in eV", "methods_and_checks": ["Plane-wave PAW DFT on slabs in the DFT code, with no zero-point terms. A learned potential proposed the structures, r²SCAN+rVV10 converged them, and any other method is a single point on those. This sort of step missed our check against measurements. Against 3 measured activation energies of hydrides' and HCl's sticking on Si(001) and Ge(001), with zero-point terms added and the lowest of our mechanisms for each, r²SCAN+rVV10 was off by 0.33 eV on average (98% of their mean size), and too low in each. On the same structures the error was 0.26 eV (77%) in HSE06-D3(BJ), 0.21 eV (62%) in rev-vdW-DF2, 0.19 eV (57%) in RPBE. An apparent activation energy of sticking is only a rough measure of the saddle's energy from the gas. RPBE has no dispersion term, so can put a state that dispersion binds, as it does a large adsorbed molecule, far too high. The methods' agreement is therefore also counted without it."], "members": [{"member": "strained by −3.0% in its plane", "r²SCAN+rVV10": 0.76, "HSE06-D3(BJ)": 0.88, "rev-vdW-DF2": 0.78, "RPBE": 0.76}, {"member": "strained by −1.5% in its plane", "r²SCAN+rVV10": 0.73, "HSE06-D3(BJ)": 0.84, "rev-vdW-DF2": 0.76, "RPBE": 0.75}, {"member": "none", "r²SCAN+rVV10": 0.7, "HSE06-D3(BJ)": 0.8, "rev-vdW-DF2": 0.72, "RPBE": 0.72}, {"member": "strained by +1.5% in its plane", "r²SCAN+rVV10": 0.67, "HSE06-D3(BJ)": 0.76, "rev-vdW-DF2": 0.7, "RPBE": 0.69}], "agreement": {"margin": 0.03, "all methods but RPBE": {"on_each_member's_sign": {"agree": 4, "disagree": 0}, "on_each_pair's_order": {"agree": 3, "disagree": 0, "too_close_to_tell": 3}}, "all methods": {"on_each_member's_sign": {"agree": 4, "disagree": 0}, "on_each_pair's_order": {"agree": 3, "disagree": 0, "too_close_to_tell": 3}}, "HSE06-D3(BJ) against r²SCAN+rVV10": {"on_each_member's_sign": {"agree": 4, "disagree": 0}, "on_each_pair's_order": {"agree": 3, "disagree": 0, "too_close_to_tell": 3}, "mean_difference": 0.105, "mean_absolute_difference_as_percent_of_the_mean_size": 14.7, "mean_absolute_difference_in_changes_between_members_as_percent_of_their_mean_size": 33.3}, "rev-vdW-DF2 against r²SCAN+rVV10": {"on_each_member's_sign": {"agree": 4, "disagree": 0}, "on_each_pair's_order": {"agree": 3, "disagree": 0, "too_close_to_tell": 3}, "mean_difference": 0.025, "mean_absolute_difference_as_percent_of_the_mean_size": 3.5, "mean_absolute_difference_in_changes_between_members_as_percent_of_their_mean_size": 13.3}, "RPBE against r²SCAN+rVV10": {"on_each_member's_sign": {"agree": 4, "disagree": 0}, "on_each_pair's_order": {"agree": 3, "disagree": 0, "too_close_to_tell": 3}, "mean_difference": 0.015, "mean_absolute_difference_as_percent_of_the_mean_size": 2.1, "mean_absolute_difference_in_changes_between_members_as_percent_of_their_mean_size": 20.0}}}, {"quantity": "the saddle's energy from the gas, in eV", "methods_and_checks": ["Plane-wave PAW DFT on slabs in the DFT code, with no zero-point terms. A learned potential proposed the structures, r²SCAN+rVV10 converged them, and any other method is a single point on those. This sort of step missed our check against measurements. Against 3 measured activation energies of hydrides' and HCl's sticking on Si(001) and Ge(001), with zero-point terms added and the lowest of our mechanisms for each, r²SCAN+rVV10 was off by 0.33 eV on average (98% of their mean size), and too low in each. On the same structures the error was 0.26 eV (77%) in HSE06-D3(BJ), 0.21 eV (62%) in rev-vdW-DF2, 0.19 eV (57%) in RPBE. An apparent activation energy of sticking is only a rough measure of the saddle's energy from the gas. RPBE has no dispersion term, so can put a state that dispersion binds, as it does a large adsorbed molecule, far too high. The methods' agreement is therefore also counted without it."], "members": [{"member": "strained by −3.0% in its plane", "r²SCAN+rVV10": -0.07, "HSE06-D3(BJ)": -0.13, "rev-vdW-DF2": 0.16, "RPBE": 0.59}, {"member": "strained by −1.5% in its plane", "r²SCAN+rVV10": -0.09, "HSE06-D3(BJ)": -0.15, "rev-vdW-DF2": 0.14, "RPBE": 0.56}, {"member": "none", "r²SCAN+rVV10": -0.12, "HSE06-D3(BJ)": -0.17, "rev-vdW-DF2": 0.1, "RPBE": 0.51}, {"member": "strained by +1.5% in its plane", "r²SCAN+rVV10": -0.14, "HSE06-D3(BJ)": -0.19, "rev-vdW-DF2": 0.08, "RPBE": 0.49}], "agreement": {"margin": 0.03, "all methods but RPBE": {"on_each_member's_sign": {"agree": 0, "disagree": 4}, "on_each_pair's_order": {"agree": 3, "disagree": 0, "too_close_to_tell": 3}}, "all methods": {"on_each_member's_sign": {"agree": 0, "disagree": 4}, "on_each_pair's_order": {"agree": 3, "disagree": 0, "too_close_to_tell": 3}}, "HSE06-D3(BJ) against r²SCAN+rVV10": {"on_each_member's_sign": {"agree": 4, "disagree": 0}, "on_each_pair's_order": {"agree": 3, "disagree": 0, "too_close_to_tell": 3}, "mean_difference": -0.055, "mean_absolute_difference_as_percent_of_the_mean_size": 52.4, "mean_absolute_difference_in_changes_between_members_as_percent_of_their_mean_size": 16.7}, "rev-vdW-DF2 against r²SCAN+rVV10": {"on_each_member's_sign": {"agree": 0, "disagree": 4}, "on_each_pair's_order": {"agree": 3, "disagree": 0, "too_close_to_tell": 3}, "mean_difference": 0.225, "mean_absolute_difference_as_percent_of_the_mean_size": 214.3, "mean_absolute_difference_in_changes_between_members_as_percent_of_their_mean_size": 16.7}, "RPBE against r²SCAN+rVV10": {"on_each_member's_sign": {"agree": 0, "disagree": 4}, "on_each_pair's_order": {"agree": 3, "disagree": 0, "too_close_to_tell": 3}, "mean_difference": 0.642, "mean_absolute_difference_as_percent_of_the_mean_size": 611.9, "mean_absolute_difference_in_changes_between_members_as_percent_of_their_mean_size": 45.8}}}, {"quantity": "the adsorption energy, in eV", "methods_and_checks": ["Plane-wave PAW DFT on slabs in the DFT code, with no zero-point terms. A learned potential proposed the structures, r²SCAN+rVV10 converged them, and any other method is a single point on those. This sort of step missed our check against measurements. Against 3 measured activation energies of hydrides' and HCl's sticking on Si(001) and Ge(001), with zero-point terms added and the lowest of our mechanisms for each, r²SCAN+rVV10 was off by 0.33 eV on average (98% of their mean size), and too low in each. On the same structures the error was 0.26 eV (77%) in HSE06-D3(BJ), 0.21 eV (62%) in rev-vdW-DF2, 0.19 eV (57%) in RPBE. An apparent activation energy of sticking is only a rough measure of the saddle's energy from the gas. RPBE has no dispersion term, so can put a state that dispersion binds, as it does a large adsorbed molecule, far too high. The methods' agreement is therefore also counted without it."], "members": [{"member": "strained by −3.0% in its plane", "r²SCAN+rVV10": -0.83, "HSE06-D3(BJ)": -1.0, "rev-vdW-DF2": -0.62, "RPBE": -0.17}, {"member": "strained by −1.5% in its plane", "r²SCAN+rVV10": -0.82, "HSE06-D3(BJ)": -0.99, "rev-vdW-DF2": -0.62, "RPBE": -0.18}, {"member": "none", "r²SCAN+rVV10": -0.82, "HSE06-D3(BJ)": -0.97, "rev-vdW-DF2": -0.62, "RPBE": -0.2}, {"member": "strained by +1.5% in its plane", "r²SCAN+rVV10": -0.81, "HSE06-D3(BJ)": -0.95, "rev-vdW-DF2": -0.62, "RPBE": -0.21}], "agreement": {"margin": 0.03, "all methods but RPBE": {"on_each_member's_sign": {"agree": 4, "disagree": 0}, "on_each_pair's_order": {"agree": 0, "disagree": 0, "too_close_to_tell": 6}}, "all methods": {"on_each_member's_sign": {"agree": 4, "disagree": 0}, "on_each_pair's_order": {"agree": 0, "disagree": 1, "too_close_to_tell": 5}}, "HSE06-D3(BJ) against r²SCAN+rVV10": {"on_each_member's_sign": {"agree": 4, "disagree": 0}, "on_each_pair's_order": {"agree": 0, "disagree": 0, "too_close_to_tell": 6}, "mean_difference": -0.158, "mean_absolute_difference_as_percent_of_the_mean_size": 19.2, "mean_absolute_difference_in_changes_between_members_as_percent_of_their_mean_size": null}, "rev-vdW-DF2 against r²SCAN+rVV10": {"on_each_member's_sign": {"agree": 4, "disagree": 0}, "on_each_pair's_order": {"agree": 0, "disagree": 0, "too_close_to_tell": 6}, "mean_difference": 0.2, "mean_absolute_difference_as_percent_of_the_mean_size": 24.4, "mean_absolute_difference_in_changes_between_members_as_percent_of_their_mean_size": null}, "RPBE against r²SCAN+rVV10": {"on_each_member's_sign": {"agree": 4, "disagree": 0}, "on_each_pair's_order": {"agree": 0, "disagree": 0, "too_close_to_tell": 6}, "mean_difference": 0.63, "mean_absolute_difference_as_percent_of_the_mean_size": 76.8, "mean_absolute_difference_in_changes_between_members_as_percent_of_their_mean_size": null}}}, {"quantity": "the reaction energy, in eV", "methods_and_checks": ["Plane-wave PAW DFT on slabs in the DFT code, with no zero-point terms. A learned potential proposed the structures, r²SCAN+rVV10 converged them, and any other method is a single point on those. This sort of step missed our check against measurements. Against 3 measured activation energies of hydrides' and HCl's sticking on Si(001) and Ge(001), with zero-point terms added and the lowest of our mechanisms for each, r²SCAN+rVV10 was off by 0.33 eV on average (98% of their mean size), and too low in each. On the same structures the error was 0.26 eV (77%) in HSE06-D3(BJ), 0.21 eV (62%) in rev-vdW-DF2, 0.19 eV (57%) in RPBE. An apparent activation energy of sticking is only a rough measure of the saddle's energy from the gas. RPBE has no dispersion term, so can put a state that dispersion binds, as it does a large adsorbed molecule, far too high. The methods' agreement is therefore also counted without it."], "members": [{"member": "strained by −3.0% in its plane", "r²SCAN+rVV10": -1.73, "HSE06-D3(BJ)": -1.83, "rev-vdW-DF2": -1.35, "RPBE": -0.93}, {"member": "strained by −1.5% in its plane", "r²SCAN+rVV10": -1.75, "HSE06-D3(BJ)": -1.83, "rev-vdW-DF2": -1.37, "RPBE": -0.97}, {"member": "none", "r²SCAN+rVV10": -1.76, "HSE06-D3(BJ)": -1.83, "rev-vdW-DF2": -1.39, "RPBE": -1.01}, {"member": "strained by +1.5% in its plane", "r²SCAN+rVV10": -1.77, "HSE06-D3(BJ)": -1.84, "rev-vdW-DF2": -1.4, "RPBE": -1.03}], "agreement": {"margin": 0.03, "all methods but RPBE": {"on_each_member's_sign": {"agree": 4, "disagree": 0}, "on_each_pair's_order": {"agree": 0, "disagree": 0, "too_close_to_tell": 6}}, "all methods": {"on_each_member's_sign": {"agree": 4, "disagree": 0}, "on_each_pair's_order": {"agree": 0, "disagree": 0, "too_close_to_tell": 6}}, "HSE06-D3(BJ) against r²SCAN+rVV10": {"on_each_member's_sign": {"agree": 4, "disagree": 0}, "on_each_pair's_order": {"agree": 0, "disagree": 0, "too_close_to_tell": 6}, "mean_difference": -0.08, "mean_absolute_difference_as_percent_of_the_mean_size": 4.6, "mean_absolute_difference_in_changes_between_members_as_percent_of_their_mean_size": null}, "rev-vdW-DF2 against r²SCAN+rVV10": {"on_each_member's_sign": {"agree": 4, "disagree": 0}, "on_each_pair's_order": {"agree": 1, "disagree": 0, "too_close_to_tell": 5}, "mean_difference": 0.375, "mean_absolute_difference_as_percent_of_the_mean_size": 21.4, "mean_absolute_difference_in_changes_between_members_as_percent_of_their_mean_size": null}, "RPBE against r²SCAN+rVV10": {"on_each_member's_sign": {"agree": 4, "disagree": 0}, "on_each_pair's_order": {"agree": 1, "disagree": 0, "too_close_to_tell": 5}, "mean_difference": 0.767, "mean_absolute_difference_as_percent_of_the_mean_size": 43.8, "mean_absolute_difference_in_changes_between_members_as_percent_of_their_mean_size": null}}}]}